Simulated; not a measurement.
{"formula": "MnCrV4O12", "space_group": "P1", "property": "relaxed structure and formation energy", "method": {"name": "r²SCAN+U (U = 1.7 eV on Mn, 1 eV on Cr and 1 eV on V)", "program": "dft", "known_error": "On oxides and halides with a U in our tests, it missed measured formation enthalpies by 0.03 eV per atom and volumes by 1% on average. Its competing phases and elements may have used any of our builds. Put on one zero, their energies agreed within 0.13 meV per atom in nine of ten, but about one magnetic run in fifty ended in another state."}, "notes": ["A learned potential took the relaxation's first steps, and DFT finished it. No distortion of lower symmetry was looked for, except any that an order of spins or orbitals brings, so the crystal may be unstable against one.", "The hull is built from a list of measured and predicted phases of these elements, in the same method. Most of those were relaxed by a learned potential and then loosely by DFT, which in a few left the potential's cell as it was.", "The energies of the metals with a U, and of O₂, F₂ and Cl₂, each have a shift that is fitted to measured formation enthalpies.", "A label such as V1 counts that element's sites, in the structure's order.", "The formation energy is relative to Mn's fitted energy, Cr's fitted energy, V's fitted energy and O₂'s fitted energy.", "Its gap is called direct or indirect in the zone of the magnetic cell, which is twice as large as the crystal's primitive cell and folds its bands.", "In our tests on oxides, the gap in r²SCAN with a U missed measured ones by 0.5 eV on average, and was about as often too wide as too narrow.", "r²SCAN+U can choose the wrong magnetic order, or give one to a crystal that really has none.", "With a U, an order of the d orbitals can distort a crystal far more than it really does."], "caution": "Some of these results are doubtful; see the notes after them.", "structure": {"cell": {"a": 5.746, "b": 6.678, "c": 6.763, "alpha": 83.78, "beta": 75.41, "gamma": 74.63}, "sites": [["Mn", "1a", 0, 0, 0], ["Cr", "1a", 0.496, 0.8293, 0.1708], ["V", "1a", 0.4803, 0.3041, 0.2961], ["V", "1a", 0.4895, 0.7136, 0.6928], ["V", "1a", 0.9824, 0.5261, 0.8861], ["V", "1a", 0.9934, 0.1184, 0.4721], ["O", "1a", 0.1262, 0.9465, 0.2836], ["O", "1a", 0.1848, 0.2931, 0.4412], ["O", "1a", 0.2741, 0.5454, 0.7493], ["O", "1a", 0.3955, 0.8718, 0.9062], ["O", "1a", 0.4633, 0.5416, 0.1888], ["O", "1a", 0.537, 0.823, 0.4516], ["O", "1a", 0.5754, 0.1137, 0.1258], ["O", "1a", 0.6876, 0.2509, 0.4582], ["O", "1a", 0.7888, 0.5445, 0.7243], ["O", "1a", 0.854, 0.7321, 0.05], ["O", "1a", 0.9905, 0.9956, 0.6956], ["O", "1a", 0.9994, 0.3006, 0.0223]], "relaxed_in": "r²SCAN+U (U = 1.7 eV on Mn, 1 eV on Cr and 1 eV on V)", "before_relaxation": {"source": "a calculated one from the Alexandria database", "space_group": "C2", "cell": {"a": 10.158, "b": 9.206, "c": 5.946, "beta": 110.37}, "sites": [["Mn", "2a", 0, 0, 0], ["Cr", "2b", 0, 0.8289, 0.5], ["V", "4c", 0.2003, 0.504, 0.4918], ["V", "4c", 0.2017, 0.325, 0.9958], ["O", "4c", 0.117, 0.8368, 0.8811], ["O", "4c", 0.1178, 0.989, 0.404], ["O", "4c", 0.1377, 0.4231, 0.201], ["O", "4c", 0.142, 0.405, 0.6988], ["O", "4c", 0.1417, 0.6774, 0.4721], ["O", "4c", 0.1509, 0.1503, 0.9813]]}}, "values": {"formation_energy_eV_per_atom": -2.321, "energy_above_hull_meV_per_atom": 46, "band_gap_eV": 0.26, "gap_is_direct": false, "least_direct_gap_eV": 0.37, "density_g_per_cm3": 3.45, "volume_Å3_per_atom": 13.44, "magnetic_order": "antiferromagnetic", "kind_of_order_is_decided_in_this_method": false, "net_moment_μB_per_formula_unit": 0.0, "dimensions_of_bonding": 3, "is_polar": true, "nearest_neighbours_Å": {"V–O": 1.64, "Cr–O": 1.97, "Mn–O": 2.03}, "neighbours": {"Mn": "6 O at 2.03 to 2.32 Å [MnO₆ octahedron, uneven bonds, angles 73 to 103°]", "Cr": "6 O at 1.97 to 2.04 Å [CrO₆ octahedron, angles 83 to 95°]", "V1, V3 and V4": "4 O at 1.64 to 1.77 Å [VO₄ tetrahedron, angles 107 to 114°]", "V2": "4 O at 1.70 to 1.84 Å [VO₄ tetrahedron, angles 103 to 120°]", "O1, O4, O7 and O10": "1 V at 1.70 to 1.77 Å, 1 Cr at 1.97 to 2.04 Å and 1 Mn at 2.13 to 2.32 Å", "O2, O3, O8 and O9": "2 V at 1.72 to 1.84 Å (136 to 144° apart)", "O5 and O6": "1 V at 1.66 to 1.70 Å and 1 Cr at 1.97 Å (V–O–Cr 148 to 154°)", "O11 and O12": "1 V at 1.64 to 1.67 Å and 1 Mn at 2.03 to 2.08 Å (V–O–Mn 142 to 149°)"}, "shortest_distances_of_other_pairs_Å": {"Mn–Cr": 3.23, "V–V": 3.26, "Cr–V": 3.28, "Mn–V": 3.31}, "lowest_mixture_of_other_formulas": [{"formula": "Cr2V4O13", "space_group": "P2_1/c", "share_of_atoms": 0.528, "formation_energy_eV_per_atom": -2.358, "structure_is_from": "the Materials Project"}, {"formula": "Mn2V2O7", "space_group": "C2/m", "share_of_atoms": 0.306, "formation_energy_eV_per_atom": -2.33}, {"formula": "VO2", "space_group": "P2_1/c", "share_of_atoms": 0.167, "formation_energy_eV_per_atom": -2.465, "structure_is_from": "our own calculations"}], "energy_above_that_mixture_meV_per_atom": 46}, "notes_on_the_results": {"notes": ["The crystal's relaxation began in space group C2 with 18 atoms in the primitive cell, and didn't keep that symmetry.", "Through its 6 O, Mn shares edges with 2 Cr, and corners with 6 V. Through its 6 O, Cr shares edges with 2 Mn, and corners with 6 V. Through their 4 O, V1 and V2 each share corners with 1 Mn, 2 Cr and 2 V (V–O–V 136 to 144°). Through their 4 O, V3 and V4 each share corners with 2 Mn, 1 Cr and 2 V (V–O–V 136 to 144°).", "Another structure of this formula, one from the Materials Project in space group C2, lies 2 meV per atom above the crystal, which counts as a tie, and has nearly the same volume.", "The magnetic order is undecided, since the lowest states are too close to rank with confidence.", "Against the structure on which the magnetic orders were first compared, the lowest one's relaxation strains the crystal by up to 1.3% and shifts atoms by up to 0.09 Å.", "Occupations of the d shells' natural orbitals, out of 1 for each spin, with U = 1 eV on Cr and 1.7 eV on Mn and 1 eV on V: Mn, majority 0.99 × 3, 0.96, 0.94 and minority 0.10, 0.09, 0.04, 0.03 × 2; Cr, majority 0.97, 0.96 × 2, 0.35, 0.28 and minority 0.23, 0.21, 0.09 × 2, 0.08; V1, majority 0.37, 0.34, 0.32, 0.31, 0.28 and minority 0.36, 0.34, 0.32, 0.28, 0.27; V2, majority 0.90, 0.35, 0.32, 0.30, 0.23 and minority 0.29, 0.26, 0.24, 0.19, 0.14. Other sites are left out.", "The electrons with a U may settle in several states, and this is the lowest that a search found in this cell. The orbitals with a U have less symmetry than the starting structure, and the atoms were free to follow."]}, "run_times": {"relaxation_and_ground_state": ["The learned potential PET-OMat, first guess at the structure, which DFT may not use (18 atoms): 13 s on 4 vCPUs (AMD EPYC).", "r²SCAN+U single point, 6 runs (18 atoms, 36 k-points, spin-polarised): 25 to 50 s each on 4 vCPUs (AMD EPYC), summing to 3.5 min.", "r²SCAN+U single point, 28 runs (spin-polarised): from 13 s (18 atoms, 36 k-points) to 8.4 min (36 atoms, 352 k-points) on 16 vCPUs, summing to 39 min.", "r²SCAN+U single point (36 atoms, 352 k-points, spin-polarised): 10 min on 32 vCPUs (Intel Xeon).", "r²SCAN+U search for the lowest filling of the orbitals, 3 runs (spin-polarised, light settings): from 38 s (36 atoms, 6 k-points) to 1.8 min (18 atoms, 12 k-points) on 4 vCPUs (AMD EPYC), summing to 3.4 min.", "r²SCAN+U relaxation, 7 runs (spin-polarised): from 55 s (18 atoms, 80 k-points, 7 steps) to 13 min (36 atoms, 96 k-points, 17 steps) on 16 vCPUs, summing to 21 min.", "r²SCAN+U single point, 3 runs (spin-polarised, light settings): from 28 s (18 atoms, 120 k-points) to 50 s (36 atoms, 60 k-points) on 16 vCPUs (AMD EPYC), summing to 1.9 min.", "r²SCAN+U single point with band energies, 2 runs (36 atoms, 192 k-points, spin-polarised): 2.8 min (bands at 37 k-points) and 4.3 min (bands at 132 k-points) on 16 vCPUs (AMD EPYC).", "Together these used 25 vCPU-hours."]}}